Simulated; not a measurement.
{"formula": "KMnF3", "space_group": "Pm-3m", "property": "relaxed structure and ground state", "method": {"name": "PBE+U (U = 3.9 eV on Mn)", "program": "dft", "in_general": "The crystal is relaxed with density functional theory in a plane-wave PAW code, using PBE+U, with spin. That is PBE, a GGA functional, with Dudarev's U of 2.4 eV on V, 2.8 eV on Cr, 3.9 eV on Mn, 3.5 eV on Fe, 3.32 eV on Co, 6.2 eV on Ni, 4.38 eV on Mo and 6.2 eV on W. DFT starts from a learned potential's guess (PET-MAD or PET-OMat) where that lies near the starting structure, and from the starting structure too where the guess goes far. A few collinear magnetic orders are tried wherever a moment survives, and the relaxation keeps the starting symmetry unless such an order, or an order of the orbitals, lowers it. All this is at 0 K, for perfectly ordered crystals, without zero-point energy, spin–orbit coupling or long-range dispersion forces. Each U acts on the metal's d orbitals, made orthogonal to its neighbours' orbitals. The values are those that Wang et al. use (2021, Sci. Rep. 11, 15496), but we refitted V's, Cr's and Fe's to measured enthalpies, since theirs act on other orbitals and are too strong on these. With a U the d electrons can settle in several states, so the DFT code searches for the lowest within the cell. Where its orbitals have less symmetry than the crystal, the atoms are free to follow.", "caveats": ["The reference energies of O₂, F₂, Cl₂ and each metal with a U, and most values of U, were fitted to measured formation enthalpies, which may have included this crystal's."]}, "structure": {"cell": {"a": 4.278}, "sites": [["K", "1a", 0, 0, 0], ["Mn", "1b", 0.5, 0.5, 0.5], ["F", "3c", 0, 0.5, 0.5]], "relaxed_in": "PBE+U (U = 3.9 eV on Mn)", "starting_structure": "a measured one from the Crystallography Open Database", "before_relaxation": {"space_group": "Pm-3m", "cell": {"a": 4.189}, "sites": [["K", "1a", 0, 0, 0], ["Mn", "1b", 0.5, 0.5, 0.5], ["F", "3c", 0, 0.5, 0.5]]}}, "values": {"volume_Å3_per_atom": 15.66, "density_g_per_cm3": 3.2, "formation_energy_eV_per_atom": -3.056, "band_gap_eV": 4.12, "least_direct_gap_eV": 4.19, "magnetic_order": "antiferromagnetic", "net_spin_moment_μB_per_formula_unit": 0.0, "largest_atomic_spin_moment_μB": 4.25}, "measured": ["Measured at 298 K: a = 4.189 Å (Ivanov et al., Acta Crystallographica B, 2004; COD 2102562). The relaxed volume is 6.5% larger."], "notes_on_the_results": {"notes": ["Relaxed KMnF₃: space group Pm-3m, 5 atoms in the primitive cell, 15.66 Å³ per atom, 3.20 g/cm³", "Neighbours: K has 12 F at 3.03 Å [KF₁₂ cuboctahedron]. Mn has 6 F at 2.14 Å [MnF₆ octahedron]. F has 2 Mn at 2.14 Å (180° apart) and 4 K at 3.03 Å. The shortest K–Mn distance is 3.70 Å.", "Formation energy: −3.056 eV per atom, from bcc K (space group Im-3m), Mn's fitted energy and F₂'s fitted energy.", "Magnetism: antiferromagnetic, with no net moment. Spins are opposed in all of the Mn–Mn pairs at 4.28 Å and in none at 6.05 Å. The spins form alternating (111) layers, 2.5 Å apart. The pairs that F bridges at over 140° are Mn–F–Mn at 4.28 Å (180°), all opposed. The moments within atomic spheres, whose radii are about 0.4 of each atom's shortest bond and so grow with it, are Mn ±4.25 μB.", "This is the lowest state found from four collinear starts. On the structure relaxed from parallel spins, rougher runs with fewer k-points give the states these energies in meV per Mn, by the share of Mn–Mn pairs that are opposed: this order (all at 4.28 Å), −22; 2/3 at 4.28 Å, −15.4; 1/3 at 4.28 Å, −8.1; parallel, 0. With the full k-points, and relaxed only where that promised a gain, this state lies 22 meV per Mn below parallel spins. This order promised next to none, so its structure is the one to which the parallel start relaxed.", "Occupations of the d shells' natural orbitals, out of 1 for each spin, with U = 3.9 eV on Mn: Mn, majority 1.00 × 3, 0.99 × 2 and minority 0.07 × 2, 0.02 × 3.", "Band gap (PBE+U): 4.12 eV, indirect. The least direct gap is 4.19 eV. That is in the zone of the magnetic cell, which is twice as large as the crystal's primitive cell and folds its bands."]}, "run_times": {"this_calculation": ["PBE+U single point, 10 runs (spin-polarised): from 3 s (5 atoms, 128 k-points) to 5 s (10 atoms, 6×6×6 k-mesh) on 4 vCPUs (AMD EPYC), summing to 36 s.", "PBE+U relaxation (5 atoms, 128 k-points, spin-polarised, 5 steps): 5 s on 4 vCPUs (AMD EPYC).", "PBE+U single point with band energies, 2 runs (10 atoms, 6×6×6 k-mesh, spin-polarised): 5 s (bands at 12 k-points) and 7 s (bands at 32 k-points) on 4 vCPUs (AMD EPYC).", "Together these used 3.5 vCPU-minutes."]}}